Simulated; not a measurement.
{"formula": "CdZn4S5", "space_group": "P3m1", "property": "Pockels effect", "method": {"name": "r²SCAN perturbation theory for χ⁽²⁾, the Raman tensors, the Born charges and the vibrations at Γ, in a clamped cell at 0 K and at low optical frequency", "program": "The DFT code, with our own scripts for combining those by Veithen, Gonze and Ghosez's formula", "known_error": "In our tests on ten bulk crystals with gaps over 1.5 eV in r²SCAN, a main entry was typically 16% from the measured one and 0.6 to 1.3 times it, but three or four times off against films of AlN and GaN, and other entries were rougher."}, "notes": ["r is in Voigt's notation, with x along a and z along c. Symmetry gives the entries that aren't listed, and all change sign in the inverted crystal.", "Each largest value is over all polarisations of the light and directions of the field. The field's sense, which isn't given, is the one that makes r positive, and its parts' signs follow that.", "A field E changes the refractive index n by −n³rE/2.", "The remaining notes are on the crystal's structure and ground state.", "The gap in r²SCAN is typically 20 to 30% too narrow, by our tests."], "values": {"largest_r_pm_per_V": 2.12, "largest_n3r_pm_per_V": 27.8, "largest_n3r_over_the_permittivity_along_the_field_pm_per_V": 3.14, "of_the_largest_r": {"light_polarised": "along c", "field": "along c", "electrons_part_pm_per_V": 1.64, "ions_part_pm_per_V": 0.48, "clamped_permittivity_along_the_field": 8.85, "vibrations_that_give_most": [{"frequency_cm-1": 267, "part_pm_per_V": 0.36, "kinetic_energy": "70% on S and 26% on Zn"}, {"frequency_cm-1": 321, "part_pm_per_V": 0.08, "kinetic_energy": "88% on S"}]}, "r_pm_per_V": {"r33": -2.12, "r51": 1.05, "r13": 0.97, "r22": 0.07}, "electrons_parts_pm_per_V": {"r33": -1.64, "r51": 0.66, "r13": 0.69, "r22": 0.13}, "ions_parts_pm_per_V": {"r33": -0.48, "r51": 0.39, "r13": 0.28, "r22": -0.06}, "refractive_indices_for_light_polarised": {"across c": 2.315, "along c": 2.359}}, "structure": {"cell": {"a": 3.864, "c": 31.972}, "sites": [["Cd", "1a", 0, 0, 0], ["Cd", "1a", 0, 0, 0.2094], ["Zn", "1a", 0, 0, 0.4092], ["Zn", "1a", 0, 0, 0.6029], ["Zn", "1a", 0, 0, 0.7966], ["Zn", "1b", "1/3", "2/3", 0.1027], ["Zn", "1b", "1/3", "2/3", 0.3123], ["Zn", "1b", "1/3", "2/3", 0.506], ["Zn", "1b", "1/3", "2/3", 0.6998], ["Zn", "1b", "1/3", "2/3", 0.8932], ["S", "1a", 0, 0, 0.0791], ["S", "1a", 0, 0, 0.2885], ["S", "1a", 0, 0, 0.4822], ["S", "1a", 0, 0, 0.676], ["S", "1a", 0, 0, 0.8697], ["S", "1b", "1/3", "2/3", 0.1754], ["S", "1b", "1/3", "2/3", 0.3854], ["S", "1b", "1/3", "2/3", 0.5791], ["S", "1b", "1/3", "2/3", 0.7728], ["S", "1b", "1/3", "2/3", 0.9659]], "relaxed_in": "r²SCAN", "starting_structure": "a calculated one from the Materials Project"}, "ground_state": {"method": "r²SCAN", "program": "dft", "energy_above_hull_meV_per_atom": 23, "magnetic_order": "none"}, "notes_on_the_results": {"notes": ["The electrons' response keeps r²SCAN's own gap, which is about 2.0 eV on its k-mesh, though a mesh can miss the band edges. The cell is clamped, as above its acoustic resonances, so the part that a piezoelectric strain adds is left out.", "The product n³r is largest for about the same light and field as r.", "The ratio of n³r to the clamped permittivity along the field is largest for about the same light and field as r."]}, "run_times": {"this_property": ["r²SCAN DFPT Raman tensors and χ⁽²⁾ with their ground state (20 atoms, 36 k-points, 242-point k-mesh for the density and further k-points of its own for the field's response): 5.2 min on 16 vCPUs (AMD EPYC).", "r²SCAN DFPT Γ-point phonons, permittivity and Born charges with their ground state (20 atoms, 49 k-points, further k-points of its own for the field's response): 2.2 min on 16 vCPUs (AMD EPYC).", "Together these used 2.0 vCPU-hours."]}}